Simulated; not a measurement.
{"material": "amorphous MgSiO₃ on Si", "family": "amorphous insulators on silicon, germanium and other cubic channels", "design": {"channel": "Si", "host": "Mg", "guest": "Si", "share": 0.5, "nitrogen": 0}, "what": "one cell of amorphous MgSiO₃", "formula": "Mg24O72Si24", "method": "Quenched from the melt with the learned potential PET-MAD, which also gave the vibrations, and relaxed with its cell in r²SCAN (our DFT code). The gap with vibrations is from one snapshot, so its difference from the gap at rest is noisy. A gap is at Γ. It passes over one filled level for every 20 anions, and up to as many empty ones that are spread over fewer than ten atoms. The optical permittivity is from r²SCAN in VASP.", "check_against_measurements": {"summary": "This method failed its check, against internal photoemission from one group on 12 channels and photoemission from seven groups on silicon. Between channels, a change in the insulator's conduction edge over the channel's valence edge was 0.68 eV off (root mean square), where 0.5 was allowed and predicting no change gives 0.70. A change of insulator was 0.69 eV off for electrons, against 0.64, and 0.87 for holes, against 0.92. Without silica, both were about twice as far off as predicting no change. Against internal photoemission, the conduction edges of insulators other than silica lay 0.5 eV too low on silicon, on average, and 0.5 eV too high on germanium. Barriers for holes were 0.7 eV too high on average, and Al₂O₃'s and HfO₂'s on silicon 0.9 to 2.3 eV too high. Nine of the alloy channels weren't compared, SiGe among them. The channel's gap, which the barrier for electrons subtracts, is unchecked, as are the density, the permittivity and the bonds.", "properties": {}}, "caveats": ["By our own rule, a cell is partly crystallised if its cations' strongest Bragg peak is over half a perfect crystal's. Glassy ones have 0.15 to 0.4 of it, and some lie between.", "The hybrid's gaps of these glasses can miss those of real films by about 2 eV either way. Silica's is 9.9 eV against a measured 8.9 (Afanas'ev and Stesmans, 2000)."], "quench_ps": 14.1, "partly_crystallised": false, "density_g_cm3": 2.68, "optical_permittivity_zz": 2.46, "gap_ev": {"r2scan": 4.745, "hse06": 5.847, "dielectric_dependent_pbe0": 8.181, "dielectric_dependent_pbe0_with_vibrations": 7.936}, "cations": {"Mg": {"anions_around": 4.625, "median_bond_angstrom": 2.004}, "Si": {"anions_around": 4.0, "median_bond_angstrom": 1.628}}, "largest_force_left_ev_angstrom": 0.036, "structure_from_learned_potential": {"lattice_angstrom": [[11.413, 0.0, 0.0], [0.0, 11.413, 0.0], [0.0, 0.0, 11.413]], "sites_fractional": [["O", 0.6666, 0.705, 0.8612], ["O", 0.7689, 0.9261, 0.2006], ["O", 0.1639, 0.7729, 0.9506], ["O", 0.7525, 0.3223, 0.9954], ["Mg", 0.6744, 0.3217, 0.289], ["O", 0.337, 0.4184, 0.8334], ["Mg", 0.9196, 0.4963, 0.7116], ["O", 0.9594, 0.3389, 0.6657], ["Mg", 0.4556, 0.075, 0.9713], ["O", 0.3454, 0.2118, 0.9153], ["O", 0.4664, 0.667, 0.3129], ["O", 0.6518, 0.8361, 0.3819], ["Si", 0.4542, 0.4667, 0.7662], ["O", 0.288, 0.9551, 0.6274], ["Mg", 0.807, 0.0884, 0.2174], ["O", 0.5152, 0.2502, 0.3251], ["Mg", 0.5915, 0.6043, 0.9782], ["Mg", 0.4794, 0.8235, 0.4169], ["Mg", 0.5501, 0.0923, 0.3869], ["Mg", 0.1212, 0.244, 0.233], ["Si", 0.9332, 0.4363, 0.3344], ["O", 0.826, 0.4079, 0.2495], ["Si", 0.744, 0.1127, 0.5111], ["Si", 0.134, 0.6091, 0.2791], ["O", 0.0183, 0.8747, 0.8005], ["Mg", 0.8627, 0.9679, 0.7236], ["Si", 0.6953, 0.1991, 0.0274], ["O", 0.0702, 0.9802, 0.0077], ["Mg", 0.5252, 0.2981, 0.5223], ["O", 0.8196, 0.462, 0.8397], ["O", 0.7406, 0.2436, 0.7408], ["Si", 0.4197, 0.2549, 0.2185], ["O", 0.3802, 0.834, 0.1814], ["O", 0.8169, 0.8566, 0.9834], ["O", 0.4339, 0.5931, 0.7089], ["O", 0.6765, 0.3665, 0.4654], ["Si", 0.874, 0.226, 0.6933], ["Mg", 0.6799, 0.4008, 0.7599], ["O", 0.7274, 0.1116, 0.3713], ["O", 0.9578, 0.416, 0.0218], ["O", 0.6061, 0.4886, 0.2489], ["O", 0.8599, 0.796, 0.6513], ["Si", 0.121, 0.9002, 0.9014], ["Si", 0.7225, 0.9584, 0.9565], ["O", 0.1769, 0.9253, 0.4151], ["O", 0.3803, 0.2002, 0.5299], ["O", 0.2443, 0.5227, 0.3152], ["O", 0.774, 0.9921, 0.5745], ["O", 0.6828, 0.2009, 0.1662], ["O", 0.1404, 0.5414, 0.9585], ["O", 0.5831, 0.9413, 0.9844], ["Mg", 0.4695, 0.3263, 0.9643], ["Si", 0.988, 0.758, 0.711], ["O", 0.6106, 0.1443, 0.5582], ["O", 0.1254, 0.723, 0.359], ["O", 0.5814, 0.7716, 0.6469], ["O", 0.2987, 0.2999, 0.3007], ["O", 0.7588, 0.5518, 0.0335], ["O", 0.2361, 0.2571, 0.7065], ["Si", 0.7027, 0.8128, 0.2507], ["Si", 0.1059, 0.6654, 0.0214], ["Mg", 0.2176, 0.8119, 0.5463], ["Si", 0.3053, 0.4159, 0.3879], ["O", 0.7118, 0.9726, 0.8104], ["Si", 0.5387, 0.5488, 0.3549], ["O", 0.9767, 0.119, 0.1828], ["Mg", 0.7573, 0.5587, 0.2025], ["O", 0.2444, 0.389, 0.5123], ["O", 0.0954, 0.7345, 0.6284], ["O", 0.4392, 0.62, 0.0799], ["O", 0.7492, 0.5239, 0.6389], ["O", 0.3973, 0.8085, 0.7684], ["O", 0.02, 0.3276, 0.3588], ["O", 0.7765, 0.0836, 0.0044], ["Si", 0.0729, 0.0222, 0.1459], ["O", 0.8047, 0.7133, 0.2453], ["Mg", 0.6161, 0.1112, 0.742], ["Mg", 0.5722, 0.8543, 0.8232], ["Mg", 0.3415, 0.9904, 0.2282], ["Si", 0.3439, 0.9456, 0.7543], ["O", 0.8715, 0.4941, 0.4537], ["O", 0.9712, 0.6892, 0.0461], ["O", 0.4396, 0.4598, 0.4148], ["Mg", 0.7217, 0.6888, 0.7002], ["Si", 0.7345, 0.4887, 0.5012], ["O", 0.1787, 0.642, 0.1469], ["Mg", 0.0122, 0.257, 0.5127], ["O", 0.46, 0.0206, 0.7906], ["Mg", 0.309, 0.4981, 0.1213], ["O", 0.4251, 0.3631, 0.1247], ["O", 0.4183, 0.1296, 0.1519], ["O", 0.9434, 0.6488, 0.7906], ["Mg", 0.8002, 0.8517, 0.488], ["Si", 0.0684, 0.8589, 0.3551], ["O", 0.3785, 0.7451, 0.5381], ["Mg", 0.8989, 0.8204, 0.1358], ["O", 0.1651, 0.3782, 0.1194], ["O", 0.1931, 0.0774, 0.1939], ["Si", 0.826, 0.4381, 0.9758], ["O", 0.5483, 0.4651, 0.8776], ["O", 0.8522, 0.2003, 0.5451], ["Si", 0.0969, 0.4102, 0.0008], ["O", 0.4211, 0.9845, 0.3839], ["Si", 0.2609, 0.2928, 0.8393], ["O", 0.1342, 0.3223, 0.8963], ["O", 0.012, 0.5411, 0.2776], ["O", 0.0487, 0.8922, 0.2118], ["Mg", 0.2862, 0.0444, 0.4815], ["O", 0.5794, 0.1944, 0.9445], ["Si", 0.2571, 0.2541, 0.5679], ["Mg", 0.8323, 0.6916, 0.9309], ["O", 0.5177, 0.378, 0.6772], ["O", 0.2404, 0.9614, 0.8532], ["O", 0.1587, 0.1733, 0.5075], ["Si", 0.4634, 0.7247, 0.1736], ["O", 0.9447, 0.867, 0.4122], ["O", 0.639, 0.5876, 0.4512], ["O", 0.6034, 0.7563, 0.1589], ["O", 0.9379, 0.1158, 0.7455], ["Si", 0.4483, 0.7256, 0.6589]]}, "structure_after_r2scan": {"lattice_angstrom": [[10.902, 0.294, 0.158], [0.294, 11.634, -0.031], [0.158, -0.031, 11.782]], "sites_fractional": [["O", 0.6713, 0.7037, 0.8595], ["O", 0.7632, 0.9164, 0.2064], ["O", 0.1925, 0.7498, 0.9552], ["O", 0.7854, 0.3099, 0.9961], ["Mg", 0.6706, 0.3312, 0.2796], ["O", 0.3109, 0.4585, 0.7603], ["Mg", 0.9751, 0.4573, 0.764], ["O", 0.9564, 0.324, 0.6602], ["Mg", 0.4612, 0.0893, 0.9673], ["O", 0.3429, 0.2682, 0.887], ["O", 0.4461, 0.6639, 0.3159], ["O", 0.6416, 0.8289, 0.387], ["Si", 0.454, 0.4903, 0.7544], ["O", 0.2805, 0.9649, 0.6377], ["Mg", 0.7922, 0.0742, 0.2343], ["O", 0.5129, 0.2531, 0.3049], ["Mg", 0.5775, 0.612, 0.9649], ["Mg", 0.4588, 0.8417, 0.3935], ["Mg", 0.5137, 0.1252, 0.4163], ["Mg", 0.0975, 0.2201, 0.2157], ["Si", 0.9296, 0.4362, 0.3097], ["O", 0.8174, 0.4216, 0.2295], ["Si", 0.7369, 0.1079, 0.515], ["Si", 0.1275, 0.6106, 0.2809], ["O", 0.0281, 0.8518, 0.8248], ["Mg", 0.8731, 0.9567, 0.7247], ["Si", 0.7105, 0.2001, 0.0336], ["O", 0.0783, 0.9423, 0.0331], ["Mg", 0.5287, 0.324, 0.5346], ["O", 0.8088, 0.455, 0.8344], ["O", 0.7512, 0.2242, 0.7387], ["Si", 0.4138, 0.2628, 0.2056], ["O", 0.4032, 0.8483, 0.2149], ["O", 0.8142, 0.8492, 0.9911], ["O", 0.4665, 0.6132, 0.6942], ["O", 0.6828, 0.3685, 0.4572], ["Si", 0.8888, 0.2025, 0.6831], ["Mg", 0.7096, 0.3875, 0.7228], ["O", 0.711, 0.0951, 0.3834], ["O", 0.9582, 0.4562, 0.9997], ["O", 0.588, 0.4899, 0.2485], ["O", 0.8765, 0.7915, 0.6723], ["Si", 0.1345, 0.8769, 0.9176], ["Si", 0.7248, 0.9584, 0.9616], ["O", 0.1514, 0.9011, 0.4432], ["O", 0.385, 0.2325, 0.5119], ["O", 0.2473, 0.5217, 0.3029], ["O", 0.7498, 0.996, 0.5968], ["O", 0.7003, 0.2056, 0.1685], ["O", 0.1797, 0.5254, 0.0126], ["O", 0.5772, 0.9466, 0.9854], ["Mg", 0.4725, 0.3409, 0.9616], ["Si", 0.0037, 0.7418, 0.7315], ["O", 0.6044, 0.1647, 0.5652], ["O", 0.0948, 0.7047, 0.3757], ["O", 0.626, 0.7705, 0.6327], ["O", 0.288, 0.3029, 0.2894], ["O", 0.7378, 0.5474, 0.0271], ["O", 0.2262, 0.2682, 0.6874], ["Si", 0.7127, 0.8049, 0.2669], ["Si", 0.1246, 0.6605, 0.0375], ["Mg", 0.2249, 0.8115, 0.57], ["Si", 0.2945, 0.4113, 0.3791], ["O", 0.7204, 0.9692, 0.8201], ["Si", 0.5239, 0.548, 0.3585], ["O", 0.9652, 0.0956, 0.1884], ["Mg", 0.7363, 0.5725, 0.1925], ["O", 0.2098, 0.3909, 0.4921], ["O", 0.1231, 0.7185, 0.6558], ["O", 0.4391, 0.6424, 0.0842], ["O", 0.7542, 0.5192, 0.6229], ["O", 0.4279, 0.8257, 0.7523], ["O", 0.006, 0.3171, 0.3353], ["O", 0.7817, 0.076, 0.007], ["Si", 0.0707, 0.9961, 0.165], ["O", 0.8231, 0.7062, 0.2496], ["Mg", 0.6268, 0.0984, 0.7284], ["Mg", 0.5873, 0.8542, 0.8298], ["Mg", 0.3583, 0.0091, 0.2275], ["Si", 0.3478, 0.9545, 0.756], ["O", 0.8761, 0.4922, 0.4319], ["O", 0.9813, 0.6869, 0.0425], ["O", 0.4284, 0.4573, 0.4208], ["Mg", 0.7514, 0.6659, 0.7108], ["Si", 0.7377, 0.4904, 0.4905], ["O", 0.1823, 0.669, 0.1653], ["Mg", 0.9986, 0.2745, 0.4935], ["O", 0.4558, 0.0381, 0.7926], ["Mg", 0.3274, 0.5203, 0.127], ["O", 0.4198, 0.3716, 0.1184], ["O", 0.4078, 0.1426, 0.1355], ["O", 0.9521, 0.63, 0.7985], ["Mg", 0.758, 0.8429, 0.5213], ["Si", 0.0409, 0.842, 0.3792], ["O", 0.4006, 0.7672, 0.5355], ["Mg", 0.9024, 0.8153, 0.1349], ["O", 0.1338, 0.3137, 0.0864], ["O", 0.1898, 0.0567, 0.2063], ["Si", 0.8169, 0.4384, 0.969], ["O", 0.5053, 0.4866, 0.8836], ["O", 0.8599, 0.18, 0.54], ["Si", 0.0983, 0.4067, 0.9975], ["O", 0.3998, 0.0067, 0.3901], ["Si", 0.2571, 0.3359, 0.8011], ["O", 0.1199, 0.3766, 0.8594], ["O", 0.0203, 0.5281, 0.2527], ["O", 0.0388, 0.8789, 0.239], ["Mg", 0.2471, 0.0312, 0.4843], ["O", 0.5851, 0.2071, 0.9616], ["Si", 0.2471, 0.2631, 0.552], ["Mg", 0.8364, 0.6889, 0.9375], ["O", 0.5356, 0.3935, 0.6836], ["O", 0.248, 0.9469, 0.864], ["O", 0.152, 0.1771, 0.5003], ["Si", 0.4692, 0.7265, 0.188], ["O", 0.9082, 0.8595, 0.4323], ["O", 0.6298, 0.5845, 0.445], ["O", 0.6178, 0.7362, 0.1787], ["O", 0.9618, 0.0936, 0.7291], ["Si", 0.4832, 0.7407, 0.6439]]}, "run_times": ["r²SCAN and HSE06 on the channel's crystal in our DFT code (8 atoms): 26 s on 16 vCPUs (Intel Xeon).", "melt, quench and vibrations of the glass with PET-MAD, 6 runs (120 atoms): 3,242 to 4,259 s each on 4 vCPUs (AMD EPYC).", "r²SCAN relaxation of the glass in our DFT code, 6 runs (120 atoms): 161 to 710 s each on 16 vCPUs (Intel Xeon).", "levels of the glass in our DFT code, once with HSE06 and twice with dielectric-dependent PBE0, 6 runs (120 atoms): 285 to 844 s each on 16 vCPUs (AMD EPYC, Intel Xeon).", "melt and quench of the insulator on the channel with PET-MAD, 10 runs (239 atoms): 535 to 1,607 s each on 16 vCPUs (AMD EPYC, Intel Xeon).", "r²SCAN relaxation of the stack in our DFT code, 10 runs (239 atoms): 102 to 289 s each on 16 vCPUs (AMD EPYC, Intel Xeon)."]}